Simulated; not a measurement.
{"formula": "MgZn3Se4", "space_group": "P-43m", "property": "a dopant's or impurity's charge states, levels and formation energy", "of": {"defect": "interstitial Ru"}, "series": ["Guests between the atoms in MgZn3Se4 (P-43m)", "Ru between the atoms in different crystals"], "results": {"r²SCAN": {"method": {"name": "r²SCAN supercell at one k-point, searched from several starting structures in PBEsol, corrected for its size, and set against HSE06's band edges, with the energies of the states that are stable or nearly so from a larger supercell of 96 atoms", "program": "VASP 6.6.1 for the supercells and the alignment of the band edges, and our DFT code for the host's permittivities, gap in HSE06 and competing phases, with our own scripts for the search, the relaxations and the size correction", "known_error": "As it's run here, against 10 measured levels of interstitials (all in Si or Ge), this method was 0.08 eV off on average, or 7% of the gap (18% at worst), where guessing mid-gap is 27% off. Any that it didn't find in the gap (2) count as at its edge. That passed our mark. As it's run here, against 33 measured levels of 4d and 5d metals on a site (21 in Si or Ge), this method was 0.18 eV off on average, or 14% of the gap (35% at worst), and mostly too high, where guessing mid-gap is 26% off. Any that it didn't find in the gap (5) count as at its edge. That passed our mark. The tests of the method as it's run here weren't blind: the calculation, and our rules for which values count, were refined after results on those cases had been seen, though nothing was fitted to them. Formation energies were checked only for 8 interstitial 3d metals in Si, and were 0.43 eV (16%) from measured ones on average, and mostly too low.", "formation_energies": "They are VASP's, all lowered by 0.07 eV, which is our DFT code's difference from it on single points at a charge of +1, each with its own elements. That is because VASP's PAW files here are lighter."}, "values": {"host_band_gap_in_HSE06_eV": 2.64, "stable_charges": [2, 1, 0], "transition_levels": [{"charges": "+2/+1", "above_valence_band_eV": 1.08, "below_conduction_band_eV": 1.56}, {"charges": "+1/0", "above_valence_band_eV": 1.68, "below_conduction_band_eV": 0.96}], "formation_energy_with_fermi_level_at_valence_band_top_eV": {"+3": 1.24, "+2": 0.82, "+1": 1.9, "0": 3.58, "-1": 6.56, "-2": 9.71}, "formation_energy_with_fermi_level_in_mid_gap_eV": 3.22, "growth_for_these_energies": {"favours_the_defect": "most", "chemical_potentials_from_elements_at_0_K_eV": {"Ru": 0.0}, "in_equilibrium_with": ["elemental Ru"]}, "unpaired_electrons": {"+2": 0, "+1": 1, "0": 2}, "capture_of_a_carrier": {"charge_before": 2, "captures": "electron", "zero_phonon_line_eV": 1.56, "relaxation_energy_eV": 0.43, "mean_phonon_energy_meV": 20, "huang_rhys_factor": 21.6, "classical_barrier_to_nonradiative_capture_eV": 0.73, "emission_peak_if_radiative_eV": 1.13, "emission_width_at_300_K_eV": 0.36}}, "bader_charges": {"method": "Bader's partition of r²SCAN's density in our DFT code, on VASP's structures and spins, in units of e. They are usually much smaller than formal charges.", "by_the_cell's_charge": {"+2": {"guest": 0.35, "nearest_neighbours": [{"element": "Mg", "count": 1, "mean_charge": 1.65, "in_the_perfect_crystal": 1.64}, {"element": "Zn", "count": 3, "mean_charge": 0.85, "in_the_perfect_crystal": 0.84}, {"element": "Se", "count": 6, "mean_charge": -0.94, "in_the_perfect_crystal": -1.04}]}, "+1": {"guest": 0.17, "nearest_neighbours": [{"element": "Mg", "count": 1, "mean_charge": 1.65, "in_the_perfect_crystal": 1.64}, {"element": "Zn", "count": 3, "mean_charge": 0.83, "in_the_perfect_crystal": 0.84}, {"element": "Se", "count": 6, "mean_charge": -0.98, "in_the_perfect_crystal": -1.04}]}, "0": {"guest": -0.01, "nearest_neighbours": [{"element": "Mg", "count": 1, "mean_charge": 1.64, "in_the_perfect_crystal": 1.64}, {"element": "Zn", "count": 3, "mean_charge": 0.79, "in_the_perfect_crystal": 0.84}, {"element": "Se", "count": 6, "mean_charge": -1.02, "in_the_perfect_crystal": -1.04}]}}}, "second_code": {"method": "Our DFT code repeated the stable states in r²SCAN as single points on VASP's structures and spins, with its own PAW files and its own energies of the elements. It then searched each for a lower electronic state, with the spin free and the atoms held. The structures, the band edges, any change in a larger supercell and any hydrogen-like estimate are taken from the first calculation, so those aren't checked.", "levels_above_valence_band": {"(+2/+1)": {"VASP_eV": 1.08, "dft_eV": 1.05, "difference_as_percent_of_the_gap": -1.1}, "(+1/0)": {"VASP_eV": 1.68, "dft_eV": 1.65, "difference_as_percent_of_the_gap": -1.1}}, "formation_energy_from_the_elements_in_mid_gap": {"VASP_eV": 3.29, "dft_eV": 3.22, "difference_as_percent": -2.2}, "search_by_charge": {"+2": "It found no state more than 0.05 eV lower.", "+1": "It found no state more than 0.05 eV lower.", "0": "It found no state more than 0.05 eV lower."}}, "g0w0": {"method": "Our DFT code ran G₀W₀ from r²SCAN, without spin–orbit coupling, on the host's own cell, with a k-mesh of 3×3×3, and on the defect's closed shells, with the supercell's 48 sites and one k-point. A closed shell's quasiparticle gives the level with the atoms held, and our own code corrects that for the cell's size, taking its charge as a point. VASP's energy of the relaxation that follows is added where an electron leaves, and subtracted where one arrives. A level that takes several electrons at once is the mean of its steps. These levels weren't converged in the cell's size or checked against measurements, and a d or f level can depend strongly on the functional from which G₀W₀ starts.", "host's_gap_eV": 3.07, "levels": {"(+2/+1)": {"r²SCAN's_level_as_percent_of_HSE06's_gap": 41, "G₀W₀'s_level_above_its_valence_band_eV": 1.38, "as_percent_of_its_gap": 45, "steps": [{"from_charge": 2, "to_charge": 1, "G₀W₀'s_level_with_the_atoms_held_eV": 1.77, "r²SCAN's_relaxation_energy_eV": 0.43, "change_in_a_larger_supercell_eV": 0.04}]}}}}, "HSE06": {"method": {"name": "HSE06 supercell at one k-point, with the atoms relaxed from where r²SCAN left them after a search in PBEsol, and also from where the other hybrid did, and corrected for its size, with r²SCAN's changes of energy in a larger supercell of 96 atoms", "program": "Our DFT code, after the semilocal runs in VASP 6.6.1, with our own scripts for the search, the relaxations and the size correction", "known_error": "As it's run here, against 9 measured levels of interstitials (all in Si or Ge), this method was 0.13 eV off on average, or 12% of the gap (28% at worst), where guessing mid-gap is 26% off. Any that it didn't find in the gap (2) count as at its edge. That missed our pass mark, since it lacked over a fifth of the levels. It gave no value for 1 more. As it's run here, against 33 measured levels of 4d and 5d metals on a site (21 in Si or Ge), this method was 0.12 eV off on average, or 10% of the gap (32% at worst), and mostly too high, where guessing mid-gap is 26% off. Any that it didn't find in the gap (6) count as at its edge. That passed our mark. The tests of the method as it's run here weren't blind: the calculation, and our rules for which values count, were refined after results on those cases had been seen, though nothing was fitted to them."}, "values": {"host_band_gap_eV": 2.64, "stable_charges": [2, 1, 0], "transition_levels": [{"charges": "+2/+1", "above_valence_band_eV": 1.06, "below_conduction_band_eV": 1.58}, {"charges": "+1/0", "above_valence_band_eV": 1.78, "below_conduction_band_eV": 0.86}]}}, "DD-RSH-CAM": {"method": {"name": "DD-RSH-CAM supercell at one k-point, with the atoms relaxed from where r²SCAN left them after a search in PBEsol, and corrected for its size, with r²SCAN's changes of energy in a larger supercell of 96 atoms", "program": "Our DFT code, after the semilocal runs in VASP 6.6.1, with our own scripts for the search, the relaxations and the size correction", "known_error": "As it's run here, against 9 measured levels of interstitials (all in Si or Ge), this method was 0.23 eV off on average, or 20% of the gap (54% at worst), and mostly too high, where guessing mid-gap is 26% off. Any that it didn't find in the gap (2) count as at its edge. That missed our pass mark, since it lacked over a fifth of the levels. It gave no value for 1 more. As it's run here, against 31 measured levels of 4d and 5d metals on a site (21 in Si or Ge), this method was 0.17 eV off on average, or 13% of the gap (32% at worst), and mostly too high, where guessing mid-gap is 25% off. Any that it didn't find in the gap (6) count as at its edge. That passed our mark. It gave no value for 2 more. The tests of the method as it's run here weren't blind: the calculation, and our rules for which values count, were refined after results on those cases had been seen, though nothing was fitted to them."}, "values": {"host_band_gap_eV": 3.37, "stable_charges": [2, 1, 0], "transition_levels": [{"charges": "+2/+1", "above_valence_band_eV": 1.26, "below_conduction_band_eV": 2.12}, {"charges": "+1/0", "above_valence_band_eV": 2.2, "below_conduction_band_eV": 1.18}], "capture_of_a_carrier": {"charge_before": 0, "captures": "hole", "zero_phonon_line_eV": 2.2, "relaxation_energy_eV": 0.32, "mean_phonon_energy_meV": 28, "huang_rhys_factor": 11.2, "classical_barrier_to_nonradiative_capture_eV": 2.79, "emission_peak_if_radiative_eV": 1.88, "emission_width_at_300_K_eV": 0.32}}}}, "formation_energy_from_the_elements_in_mid_gap": {"about": "The guest comes from its element at 0 K, and any atom that it replaces returns to its own, so no compound limits their chemical potentials. The Fermi level is in the middle of HSE06's gap, and each method has its own lowest charge there. The elements have r²SCAN's structures and magnetic orders in each method, but for weak moments and moves worth under 0.05 eV, and any change that r²SCAN found in a larger supercell is added in each. Unless it's noted otherwise, the r²SCAN and rev-vdW-DF2 values are VASP's, shifted by our DFT code's difference from it on single points in r²SCAN. The HSE06 value comes from the same code and supercells as its levels, with no dispersion forces. The rev-vdW-DF2 value comes from single points in VASP on r²SCAN's structures and spins, at each charge within 0.5 eV of the lowest in r²SCAN. HSE06's and rev-vdW-DF2's formation energies haven't been checked against measurements. HSE06's value rests on elemental Ru, and a hybrid is poorly suited to a metal with partly filled d bands.", "r²SCAN": {"program": "VASP, shifted towards our DFT code", "charge": 1, "energy_eV": 3.22}, "HSE06": {"program": "our DFT code", "charge": 1, "energy_eV": 2.66, "by_charge_with_fermi_level_at_valence_band_top_eV": {"+2": 0.28, "+1": 1.34, "0": 3.11}}, "rev-vdW-DF2": {"program": "VASP, shifted towards our DFT code", "charge": 1, "energy_eV": 3.43}, "agreement": {"on_the_sign": "they agree", "spread_eV": 0.77, "spread_as_percent_of_the_mean_size": 25}}, "explaining_quantities": {"about": "These are for the first supercell, and the charges that came out stable, except those whose energy is only an estimate. Each functional relaxes from the last one's structure, and stops once it's predicted to gain under 8 meV more (16 in r²SCAN, after its first step), so distances may be a few hundredths of an Å off its own minimum, or still the last one's. One k-point can split bonds that should be equal, by as much as 6% for a soft centre in a narrow gap, and so a splitting of that size doesn't show a real distortion. A guest's move off its site may be false too. Orbitals are Kohn–Sham ones at the supercell's one k-point, which misses the band edges, and count from that functional's own valence-band top with no correction for the cell's charge, so they aren't transition levels. The nearest atoms needn't all be bonded.", "host_band_edges_on_r²SCAN's_structure_with_the_mean_potentials_aligned": {"r²SCAN": {"valence_band_top_eV": 0.0, "conduction_band_bottom_eV": 2.12}, "HSE06": {"valence_band_top_eV": -0.35, "conduction_band_bottom_eV": 2.29}}, "host_static_permittivity_in_r²SCAN_principal_values": [8.8, 8.8, 8.8], "r²SCAN": {"moments_and_shares": "within VASP's atomic spheres", "by_charge": {"+2": {"nearest_atoms_Å": {"Zn": [2.7, 2.73, 2.74], "Se": [2.71, 2.72, 2.72, 2.78, 2.78, 2.78], "Mg": [2.76]}, "largest_move_of_a_host_atom_Å": 0.26, "the_cell's_moment_μB": 0, "highest_filled_orbital": {"eV": -0.06, "percent_on_the_guest": 63}, "lowest_empty_orbital": {"eV": 1.47, "percent_on_the_guest": 68}}, "+1": {"nearest_atoms_Å": {"Zn": [2.62, 2.64, 2.65], "Se": [2.71, 2.71, 2.77, 2.78, 2.96, 3.07], "Mg": [2.72]}, "largest_move_of_a_host_atom_Å": 0.24, "the_cell's_moment_μB": 1, "moment_on_the_guest_μB": 0.87, "highest_filled_orbital": {"eV": 0.91, "percent_on_the_guest": 68}, "lowest_empty_orbital": {"eV": 1.71, "percent_on_the_guest": 68}}, "0": {"nearest_atoms_Å": {"Zn": [2.55, 2.55, 2.56], "Mg": [2.71], "Se": [2.83, 2.85, 2.86, 2.95, 2.96, 3.0]}, "largest_move_of_a_host_atom_Å": 0.13, "the_cell's_moment_μB": 2, "moment_on_the_guest_μB": 1.71, "highest_filled_orbital": {"eV": 1.36, "percent_on_the_guest": 71}, "lowest_empty_orbital": {"eV": 3.27, "percent_on_the_guest": 60}}}}, "HSE06": {"moments_and_shares": "Hirshfeld's and Voronoi's, in our DFT code", "by_charge": {"+2": {"nearest_atoms_Å": {"Se": [2.67, 2.68, 2.68, 2.74, 2.74, 2.74], "Zn": [2.73, 2.76, 2.76], "Mg": [2.78]}, "largest_move_of_a_host_atom_Å": 0.29, "the_cell's_moment_μB": 0, "highest_filled_orbital": {"eV": -0.27, "percent_on_the_guest": 33}, "lowest_empty_orbital": {"eV": 2.32, "percent_on_the_guest": 51}}, "+1": {"nearest_atoms_Å": {"Zn": [2.65, 2.66, 2.67], "Se": [2.68, 2.68, 2.74, 2.75, 2.93, 3.03], "Mg": [2.74]}, "largest_move_of_a_host_atom_Å": 0.25, "the_cell's_moment_μB": 1, "moment_on_the_guest_μB": 0.82, "highest_filled_orbital": {"eV": 0.77, "percent_on_the_guest": 48}, "lowest_empty_orbital": {"eV": 2.7, "percent_on_the_guest": 53}}, "0": {"nearest_atoms_Å": {"Zn": [2.57, 2.57, 2.58], "Mg": [2.71], "Se": [2.82, 2.82, 2.83, 2.93, 2.93, 2.97]}, "largest_move_of_a_host_atom_Å": 0.13, "the_cell's_moment_μB": 2, "moment_on_the_guest_μB": 1.65, "highest_filled_orbital": {"eV": 1.3, "percent_on_the_guest": 53}, "lowest_empty_orbital": {"eV": 4.03, "percent_on_the_guest": 20}}}}, "DD-RSH-CAM": {"moments_and_shares": "Hirshfeld's and Voronoi's, in our DFT code", "by_charge": {"+2": {"nearest_atoms_Å": {"Se": [2.68, 2.69, 2.69, 2.72, 2.73, 2.73], "Zn": [2.74, 2.78, 2.78], "Mg": [2.77]}, "largest_move_of_a_host_atom_Å": 0.3, "the_cell's_moment_μB": 0, "highest_filled_orbital": {"eV": -0.41, "percent_on_the_guest": 10}, "lowest_empty_orbital": {"eV": 3.16, "percent_on_the_guest": 52}}, "+1": {"nearest_atoms_Å": {"Zn": [2.66, 2.67, 2.73], "Se": [2.74, 2.79, 2.84, 2.87, 2.92, 2.92], "Mg": [2.75]}, "largest_move_of_a_host_atom_Å": 0.29, "the_cell's_moment_μB": 3, "moment_on_the_guest_μB": 2.46, "highest_filled_orbital": {"eV": 0.32, "percent_on_the_guest": 29}, "lowest_empty_orbital": {"eV": 3.45, "percent_on_the_guest": 60}}, "0": {"nearest_atoms_Å": {"Zn": [2.58, 2.58, 2.58], "Mg": [2.69], "Se": [2.82, 2.83, 2.84, 2.91, 2.92, 2.95]}, "largest_move_of_a_host_atom_Å": 0.13, "the_cell's_moment_μB": 2, "moment_on_the_guest_μB": 1.72, "highest_filled_orbital": {"eV": 1.28, "percent_on_the_guest": 66}, "lowest_empty_orbital": {"eV": 4.82, "percent_on_the_guest": 8}}}}}, "structure": {"host": {"relaxed_in": "r²SCAN", "relaxed_by": "our DFT code", "cell": {"a": 5.738}, "sites": [["Mg", "1a", 0, 0, 0], ["Zn", "3c", 0, 0.5, 0.5], ["Se", "4e", 0.2562, 0.2562, 0.2562]], "starting_structure": "an ordered model of a disordered alloy, made by putting other elements into a structure from the Materials Project or the Crystallography Open Database and relaxing it with the learned potential PET-OMat"}, "defect_in_r²SCAN": {"supercell_vectors_Å": [[-5.738, -5.738, 5.738], [-5.738, 5.738, 5.738], [-5.738, 0.0, -11.475]], "the_16_nearest_atoms_from_the_guest_by_charge_Å": {"+2": [["Zn", -1.53, -1.6, 1.55], ["Se", -0.01, 2.71, 0.01], ["Se", 0.03, 0.0, 2.72], ["Se", -2.72, 0.0, 0.01], ["Zn", -1.58, 1.56, -1.59], ["Zn", 1.62, 1.56, 1.55], ["Mg", 1.59, -1.59, -1.61], ["Se", 2.78, 0.0, 0.01], ["Se", -0.05, 0.0, -2.78], ["Se", 0.0, -2.78, 0.01], ["Zn", -1.4, 1.4, 4.27], ["Se", -2.73, 2.74, 2.73], ["Zn", -4.29, 1.42, 1.41], ["Zn", -1.42, 4.3, 1.4], ["Zn", 1.44, 1.39, -4.3], ["Zn", -1.44, -4.27, -1.49]], "+1": [["Zn", -1.58, -1.51, 1.46], ["Zn", -1.62, 1.45, -1.49], ["Zn", 1.7, 1.44, 1.44], ["Se", 0.05, 0.0, 2.71], ["Se", 0.02, 2.71, 0.01], ["Mg", 1.66, -1.52, -1.53], ["Se", -0.02, -0.01, -2.77], ["Se", 0.03, -2.78, 0.0], ["Se", -2.96, 0.0, 0.03], ["Se", 3.07, -0.01, -0.03], ["Zn", -1.37, 1.39, 4.23], ["Zn", -1.37, 4.25, 1.4], ["Zn", 1.47, 1.38, -4.24], ["Zn", -1.43, -4.26, -1.43], ["Zn", -1.45, -1.47, -4.26], ["Mg", 1.46, 4.27, -1.44]], "0": [["Zn", 1.55, 1.43, 1.44], ["Zn", -1.43, 1.45, -1.53], ["Zn", -1.42, -1.58, 1.43], ["Mg", 1.55, -1.59, -1.55], ["Se", -2.83, -0.04, -0.02], ["Se", 0.03, -0.04, 2.85], ["Se", 0.03, 2.86, -0.01], ["Se", 0.03, -0.06, -2.95], ["Se", 2.96, -0.06, -0.04], ["Se", 0.05, -3.0, -0.03], ["Zn", -4.26, 1.36, 1.37], ["Zn", -1.37, 1.36, 4.27], ["Zn", -1.38, 4.28, 1.39], ["Se", -2.73, 2.73, 2.74], ["Mg", -4.25, -1.53, -1.49], ["Mg", 1.51, 4.28, -1.5]]}}}, "notes": {"on all the methods": ["Charges from +4 to −2 were calculated, in a supercell of 48 atoms whose images lie 9.9 Å apart. There, at one mean-value k-point, away from Γ, VASP relaxed 185 defect structures with PBEsol, and then, with r²SCAN, the best at each charge that the defect held. A relaxation stops, often at its first step in the second functional, once it is predicted to gain under 4 meV more in the first or 8 meV in the second (16 after its first step), and that gain is counted. One that runs out of steps may have up to 50 meV left. The size correction (after Kumagai and Oba) uses a static permittivity of 8.8. Of the structures in PBEsol, 120 began from random places, at charges of +3, +2, +1, 0 and −1. An earlier best structure at each such charge was also relaxed further in PBEsol, towards a tolerance of 0.2 meV. Where PBEsol left other forms near the best there, the lowest few were relaxed in r²SCAN too. Last, six in PBEsol began from the best structure of a nearby charge. That stage, with its finds carried to nearby charges, lowered the first supercell's own state by 0.06 eV at −1.", "Only its likeliest places and some random ones were calculated, so a lower one may have been missed.", "A guest that takes a host atom's site, and leaves that atom between the others, can count as this defect too, but the search often misses such forms. The values aren't compared with those of the two as separate defects, which may cost less.", "Only the nearest neighbours are listed, so longer bonds may be left out.", "Every value leaves out spin–orbit coupling, which in r²SCAN narrows the host's gap by 0.12 eV (6%).", "The host was relaxed with its symmetry kept. On a coarser k-mesh that both codes took, VASP's gap with the supercell's PAW files differs from our DFT code's in HSE06 by −0.017 eV (−0.7%), and in DD-RSH-CAM by −0.040 eV (−1.2%).", "DD-RSH-CAM's share of exact exchange comes from the electronic permittivity in r²SCAN, and wasn't made self-consistent. Fitted to the screening in the random-phase approximation on r²SCAN's bands, its inverse range is 1.21 Å⁻¹.", "The search can still miss a lower structure. In 91 settled defects of a random sample, twelve further random starting structures at each charge that they held lowered the least energy at some Fermi level by over 0.1 eV in 11, in r²SCAN's first supercell. The median of those falls was 0.4 eV (17% of the gap), and the largest 1.9 eV. Counting unstable charges too, 27 of 424 states fell by over 0.1 eV. This record's search had one more round than was tested there, and how often that still misses a structure wasn't measured.", "At a charge of −1, the search's last stage replaced its earlier state, for a gain of under 0.5 eV. That earlier state could still be the lower in a larger supercell or a hybrid.", "To scale any error here, 0.1 eV is 3.8% of this crystal's gap in HSE06. The tests and other runs of ours that the methods' notes cite mostly used earlier builds of the programs."], "on r²SCAN": ["Aligned by the mean electrostatic potential, HSE06's valence-band top lies 0.35 eV below r²SCAN's, and its conduction-band bottom 0.17 eV above r²SCAN's, whose gap is 2.12 eV with the supercell's settings. Unless it is said below, a deep level stays put while those edges move, so its depth changes by that edge's shift.", "With r²SCAN, VASP also relaxed the states that are stable or nearly so in a larger supercell, of 96 atoms whose images lie 14.1 Å apart, and corrected them likewise. That changed their energies by −0.03 eV at +2, 0.00 eV at +1 and −0.03 eV at 0. The results include those changes, while the structures and the relaxation that follows a capture are the first cell's. Any other charge takes the change of the nearest one that was repeated.", "No negative state was found to be stable in the gap (though the crossing (0/−1) lies only 0.34 eV inside the conduction band).", "At a charge of +2, it has 3 Zn at 2.70 to 2.74 Å, 6 Se at 2.71 to 2.78 Å and 1 Mg at 2.76 Å. At a charge of +1, with one unpaired electron and 85% of the atoms' spin on one Ru, it has 3 Zn at 2.62 to 2.65 Å, 6 Se at 2.71 to 3.07 Å and 1 Mg at 2.72 Å. At a charge of 0, with two unpaired electrons and 88% of the atoms' spin on one Ru, it has 3 Zn at 2.56 Å, 1 Mg at 2.71 Å and 6 Se at 2.83 to 3.00 Å.", "At a charge of +2 the defect can capture an electron from the conduction-band bottom, which frees 1.56 eV. The atoms then move, by 5.2 amu^½ Å in mass-weighted distance, and give 0.43 eV to phonons, so the emission peaks at 1.13 eV. Of that relaxation, 0.10 eV is the correction for the cell's size, mostly for the ions' polarisation beyond it. The motion and its forces are only those within the cell. By the forces that set off that motion, the phonons' mean energy is 20 meV, and so the Huang–Rhys factor is 22. That makes the band 0.22 eV wide at half its height in the cold, and 0.36 eV at 300 K. The two states' parabolas cross 0.73 eV up, which is the classical barrier to capture without light. Any error in HSE06's gap passes into these energies. Stiff modes rule the phonons' mean energy, so the Huang–Rhys factor is a lower bound. This isn't the light of a transition within Ru's own d or f shells, which wasn't calculated. In our tests of an earlier version of this method in GaN, emission peaks were 0.15 to 0.9 eV too low, or 4 to 26% of its gap.", "Where Ru has a partly filled d or f shell, its levels are less sure, since r²SCAN misplaces such a shell.", "With the Fermi level at the valence-band top, the formation energy is 2.14 eV at a charge of +4. By these runs that charge is never stable, and in a larger cell the defect may not keep it.", "The size correction reaches 2.1 eV in the first supercell, so the energy at a charge of +3 is less sure. HSE06 often makes so wide a gap too narrow, by a few tenths of an eV or, in the widest, by over 2 eV, so levels may lie further from one edge or both than is given, and one just inside the true gap may be missed. The edges' error also passes into the formation energies of charged states, and of those with a shallow or localised carrier.", "The chemical potentials rest on energies at 0 K in r²SCAN, by our DFT code, of the elements, the host and any competing phases, each relaxed within its symmetry and searched for lower magnetic states in small cells. Those phases were picked from lists of known and predicted crystals by earlier calculations and learned potentials' estimates, so one may have been missed. Unmeasured cells that seem to be only the host with a little of the guest weren't counted."], "on HSE06": ["Our DFT code then relaxed the perfect cell and nine of the defect's structures in HSE06, on the same lattice. The perfect cell's atoms hardly moved. The valence-band top and the gap of 2.64 eV are HSE06's by our DFT code for the crystal's own cell, whose atoms were relaxed likewise, but on a k-mesh and with its symmetry kept. That hardly changed the gap.", "At each structure's end our DFT code searched for a lower electronic state, with the net spin free. The atoms were held in that search, so it can miss a state that is lower only once they have moved. For the states that count it found none more than 0.03 eV lower.", "At a charge of +1 the defect was also relaxed from the structure and spin that it has in DD-RSH-CAM, which gave no clearly lower state that it holds tightly.", "With r²SCAN, VASP also relaxed the states that are stable or nearly so in a larger supercell, of 96 atoms whose images lie 14.1 Å apart, and corrected them likewise. That changed their energies by −0.03 eV at +2, 0.00 eV at +1 and −0.03 eV at 0. HSE06 wasn't run in that cell, and its energies at those charges are given the same changes. Any other charge takes the change of the nearest one that was repeated.", "No negative state was found to be stable in the gap.", "Counting from the valence-band top, the study from r²SCAN's energies, in the same gap, has (+2/+1) at 1.08 eV; (+1/0) at 1.68 eV.", "At a charge of +2, it has 6 Se at 2.67 to 2.74 Å, 3 Zn at 2.73 to 2.76 Å and 1 Mg at 2.78 Å. At a charge of +1, with one unpaired electron and 79% of the atoms' spin on one Ru, it has 3 Zn at 2.65 to 2.67 Å, 6 Se at 2.68 to 3.03 Å and 1 Mg at 2.74 Å. At a charge of 0, with two unpaired electrons and 82% of the atoms' spin on one Ru, it has 3 Zn at 2.57 Å, 1 Mg at 2.71 Å and 6 Se at 2.82 to 2.97 Å.", "The defect's own relaxation in HSE06 gained 0.05 eV at +4, 0.05 eV at +3, 0.03 eV at +2, 0.02 eV at +1, 0.01 eV at 0, 0.02 eV at −1 and 0.01 eV at −2.", "Of that relaxation, 0.10 eV is the correction for the cell's size, mostly for the ions' polarisation beyond it. The motion and its forces are only those within the cell. By the forces that set off that motion, the phonons' mean energy is 20 meV, and so the Huang–Rhys factor is 27. That makes the band 0.24 eV wide at half its height in the cold, and 0.40 eV at 300 K. The two states' parabolas cross 0.53 eV up, which is the classical barrier to capture without light. Any error in HSE06's gap passes into these energies. Stiff modes rule the phonons' mean energy, so the Huang–Rhys factor is a lower bound. This isn't the light of a transition within Ru's own d or f shells, which wasn't calculated. This hybrid's light, as it's calculated here, wasn't checked against measurement.", "Where Ru has a partly filled d or f shell, its levels are less sure, since its starting structures and spins come from semilocal functionals, and a hybrid too can misplace such a shell.", "HSE06 often makes so wide a gap too narrow, by a few tenths of an eV or, in the widest, by over 2 eV, so levels may lie further from one edge or both than is given, and one just inside the true gap may be missed."], "on DD-RSH-CAM": ["Our DFT code then relaxed the perfect cell and ten of the defect's structures in DD-RSH-CAM, on the same lattice. The perfect cell's atoms moved by up to 0.02 Å, which gained 0.03 eV, and the defect's structures were given the same moves beforehand. The valence-band top and the gap of 3.37 eV are DD-RSH-CAM's by our DFT code for the crystal's own cell, whose atoms were relaxed likewise, but on a k-mesh and with its symmetry kept. That widened the gap by 0.01 eV. DD-RSH-CAM's share of exact exchange falls from 100% at short range to 17% at long range, which is the inverse of the crystal's electronic permittivity, and is half way between at 0.4 Å.", "At each structure's end our DFT code searched for a lower electronic state, with the net spin free. The atoms were held in that search, so it can miss a state that is lower only once they have moved. For the states that count it found none more than 0.03 eV lower.", "With r²SCAN, VASP also relaxed the states that are stable or nearly so in a larger supercell, of 96 atoms whose images lie 14.1 Å apart, and corrected them likewise. That changed their energies by −0.03 eV at +2, 0.00 eV at +1 and −0.03 eV at 0. DD-RSH-CAM wasn't run in that cell, and its energies at those charges are given the same changes. Any other charge takes the change of the nearest one that was repeated.", "As the Fermi level rises through the gap, the defect's charge goes from +2 to +1, then 0. (+2/+1) lies 1.26 eV above the valence-band top and 2.12 eV below the conduction-band bottom. (+1/0) lies 2.20 eV above the valence-band top and 1.18 eV below the conduction-band bottom. No negative state was found to be stable in the gap.", "Counting from the valence-band top, the study from r²SCAN's energies, in HSE06's gap of 2.6 eV, has (+2/+1) at 1.08 eV; (+1/0) at 1.68 eV. That puts (+2/+1) 1.56 eV and (+1/0) 0.96 eV below HSE06's conduction-band bottom.", "At a charge of +2, it has 6 Se at 2.68 to 2.73 Å, 3 Zn at 2.74 to 2.78 Å and 1 Mg at 2.77 Å. At a charge of +1, with three unpaired electrons and 82% of the atoms' spin on one Ru, it has 3 Zn at 2.66 to 2.73 Å, 6 Se at 2.74 to 2.92 Å and 1 Mg at 2.75 Å. At a charge of 0, with two unpaired electrons and 85% of the atoms' spin on one Ru, it has 3 Zn at 2.58 Å, 1 Mg at 2.69 Å and 6 Se at 2.82 to 2.95 Å.", "The defect's own relaxation in DD-RSH-CAM gained 0.12 eV at +4, 0.10 eV at +3, 0.05 eV at +2, 0.04 eV at +1, 0.02 eV at 0, 0.05 eV at −1 and 0.04 eV at −2.", "At a charge of 0 the defect can capture a hole from the valence-band top, which frees 2.20 eV. The atoms then move, by 2.6 amu^½ Å in mass-weighted distance, and give 0.32 eV to phonons, so the emission peaks at 1.88 eV. Of that relaxation, 0.12 eV is the correction for the cell's size, mostly for the ions' polarisation beyond it. The motion and its forces are only those within the cell. By the forces that set off that motion, the phonons' mean energy is 28 meV, and so the Huang–Rhys factor is 11. That makes the band 0.22 eV wide at half its height in the cold, and 0.32 eV at 300 K. The two states' parabolas cross 2.8 eV up, which is the classical barrier to capture without light. Any error in DD-RSH-CAM's gap passes into these energies. Stiff modes rule the phonons' mean energy, so the Huang–Rhys factor is a lower bound. This isn't the light of a transition within Ru's own d or f shells, which wasn't calculated. This hybrid's light, as it's calculated here, wasn't checked against measurement.", "Where Ru has a partly filled d or f shell, its levels are less sure, since its starting structures and spins come from semilocal functionals, and a hybrid too can misplace such a shell."]}, "run_times": ["HSE06 single point, with a search for lower states, in our DFT code, 2 runs (48 to 49 atoms): 452 to 460 s each on 8 vCPUs (AMD EPYC, Intel Xeon).", "HSE06 relaxation, with a search for lower states, in our DFT code, 10 runs (48 to 49 atoms): 89 to 2,762 s each on 8 vCPUs (AMD EPYC, Intel Xeon).", "HSE06 band edges of the host in our DFT code, 2 runs (8 atoms): 18 to 49 s each on 16 vCPUs (Intel Xeon).", "HSE06 relaxation of the host's own cell in our DFT code (8 atoms): 14 s on 8 vCPUs (AMD EPYC).", "DD-RSH-CAM single point, with a search for lower states, in our DFT code, 2 runs (48 to 49 atoms): 459 to 1,139 s each on 8 vCPUs (AMD EPYC, Intel Xeon).", "DD-RSH-CAM relaxation, with a search for lower states, in our DFT code, 12 runs (48 to 49 atoms): 449 to 3,548 s each on 8 vCPUs (AMD EPYC, Intel Xeon).", "DD-RSH-CAM band edges of the host in our DFT code, 2 runs (8 atoms): 22 to 24 s each on 16 vCPUs (Intel Xeon).", "DD-RSH-CAM relaxation of the host's own cell in our DFT code (8 atoms): 32 s on 8 vCPUs (Intel Xeon).", "HSE06 single point of a reference in our DFT code (2 atoms): 35 s on 8 vCPUs (AMD EPYC).", "r²SCAN single point, with a search for lower states, in our DFT code, 4 runs (48 to 49 atoms): 40 to 353 s each on 8 vCPUs (AMD EPYC, Intel Xeon).", "r²SCAN single point of a reference in our DFT code (2 atoms): 6 s on 8 vCPUs (AMD EPYC).", "G₀W₀ of the host in our DFT code (8 atoms): 21 s on 16 vCPUs (Intel Xeon).", "G₀W₀ of a doped supercell in our DFT code (49 atoms): 44 s on 16 vCPUs (AMD EPYC)."]}